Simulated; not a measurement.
{"reaction": "WPhCl5 → WCl5 + Ph", "what": "Loss of Ph from pentachloro(phenyl)tungsten as a radical, in the gas", "ligands": {"Ph": "phenyl"}, "about": "Each species is calculated as one uncharged molecule in vacuum, in its lowest form found, whatever its form in a real solid, liquid or vapour. Molecules are chosen to fill series, and some have never been made.", "series": ["Loss of X from WCl5X as a radical, in the gas"], "method": {"program": "The DFT code, in Gaussian basis sets, with all electrons and scalar relativity (X2C).", "structures": "Shapes, conformers and spins were searched with the learned potential OrbMol-v2. The lowest few of each spin were then relaxed in PBE0-D3(BJ), which also gave the harmonic vibrations. That used x2c-TZVPPall on C and H, and the energies' basis on other atoms.", "energies": "Single points on those structures, each with a search for lower electronic states, in x2c-TZVPPall (quadruple zeta from K on) with added diffuse functions, and with no counterpoise correction. Open shells are unrestricted, and so is a singlet where that lowers it. Each species has the spin that is lowest in ωB97M-V, which is the main method. ωB97M(2) is a double hybrid. Its second-order term can fail badly for a partly filled d shell, above all in the first row.", "CCSD(T)": "On restricted Hartree–Fock orbitals, in x2c-TZVPPall, plus MP2's change on going to x2c-QZVPPall with added diffuse functions. Hf to Hg instead have cc-pwCVTZ-PP and cc-pwCVQZ-PP, with core potentials. The valence is correlated, with any shells just under it, and the rest is frozen. It isn't extrapolated to a complete basis.", "thermal_terms": "An ideal gas at 1 bar, of rigid rotors with PBE0-D3(BJ)'s unscaled harmonic vibrations. The entropy of modes under about 100 cm⁻¹ is damped by Grimme's formula. Only one conformer counts, so entropies and free energies of floppy molecules are rough. All the methods share these terms, and the spin–orbit shift.", "charges_and_bond_orders": "Intrinsic charges and spin populations come from the DFT code's own form of intrinsic atomic orbitals, and bond orders are Wiberg–Mayer indices in similar orbitals.", "spin_orbit_coupling": "Its shift is that of self-consistent two-component PBE0, in a triple-zeta basis with spin–orbit core potentials on heavy atoms. A light degenerate radical has its first-order lowering instead, and a free F, Cl or Br atom has its hydride's shift plus that lowering (an atom's from the DFT code's built-in PBE atom)."}, "check_against_measurements": "This reaction counts as unchecked, as the check had too few cases like it. On 30 measured transition metals' bond enthalpies (nearly all to F, Cl or methyl, and none of them to Zr or Hf), ωB97M-V is off by a mean of 18 kJ/mol (4.8%), and passes the marks that were set beforehand.", "check_of_the_search": "Of 139 random reactions that were searched again, with 2.5 times the effort and other random starts, 0 of 263 species and 2 of 32 saddles came out over 4 kJ/mol lower. The largest fall in a barrier was 41 kJ/mol (13%). The reaction enthalpies moved by a mean of 0.1 kJ/mol (0.04%). That leaves out 1 whose repeat hadn't ended.", "doubts": ["WCl5 has a degenerate ground state, whose spin–orbit lowering (about 13 kJ/mol to first order) is treated only roughly, and may be missed in part or wholly. Every method shares that error."], "products_less_reactants": {"enthalpy_at_298_K_kJ_per_mol": {"ωB97M-V": 116.2, "PBE0-D3(BJ)": 135.3, "r²SCAN-D4": 141.8, "ωB97M(2)": 148.4, "CCSD(T)": 139.5}, "agreement": "The 5 values agree on its sign. They span 32 kJ/mol, or 28% of ωB97M-V's.", "its_parts_kJ_per_mol": {"ωB97M-V electronic energy": 132.6, "spin–orbit shift": -8.6, "PBE0-D3(BJ) zero-point energy": -7.2, "heating to 298 K": -0.6}, "PBE0-D3(BJ)_entropy_at_298_K_J_per_mol_K": 180, "ωB97M-V_Gibbs_energy_at_1_bar_kJ_per_mol": {"298 K": 63, "500 K": 25, "700 K": -13}, "D3(BJ)_dispersion's_part_of_PBE0's_value_kJ_per_mol": 28.2}, "the_broken_bond_in_PBE0-D3(BJ)": {"ligand": "Ph", "distances_Å": {"W–C": 2.135}, "bond_order": 0.81, "relaxed_force_constant_N_per_m": 194, "ligand's_intrinsic_charge_e": -0.16, "ligand's_Bader_charge_e": -0.24, "electronic_energy_to_part_the_unrelaxed_fragments_kJ_per_mol": 257, "their_relaxation_afterwards_kJ_per_mol": {"the rest": -88, "the ligand": -17}}, "ceilings_on_the_rate": {"method": "A rough ceiling, as no path was searched: the equilibrium constant, times the rate at which the two products would rejoin if every collision of hard spheres 5 Å across did so, and at most kT/h. A barrier to rejoining, a change of spin or the need to line up makes the real rate lower, perhaps by powers of ten. It's the forward rate alone, in the high-pressure limit, so a small molecule at a reactor's pressure can be far slower, and a surface far faster. The rates aren't checked against measurements, and an error of 10 kJ/mol changes one 8-fold at 300 °C. The methods share their entropies, whose error can be tenfold too, and isn't in the spread.", "200 °C": {"log10_of_the_rate_per_s": {"ωB97M-V": 6.4, "PBE0-D3(BJ)": 4.3, "r²SCAN-D4": 3.6, "ωB97M(2)": 2.9, "CCSD(T)": 3.8}, "spread_across_methods_in_powers_of_ten": 3.5, "in_ωB97M-V": {"set_by": "the products' parting", "ΔH_kJ_per_mol": 114, "log10_of_the_prefactor_of_exp(−ΔH/RT)_per_s": 19.0}}, "300 °C": {"log10_of_the_rate_per_s": {"ωB97M-V": 8.7, "PBE0-D3(BJ)": 6.9, "r²SCAN-D4": 6.3, "ωB97M(2)": 5.7, "CCSD(T)": 6.5}, "spread_across_methods_in_powers_of_ten": 2.9, "in_ωB97M-V": {"set_by": "the products' parting", "ΔH_kJ_per_mol": 113, "log10_of_the_prefactor_of_exp(−ΔH/RT)_per_s": 18.9}}, "400 °C": {"log10_of_the_rate_per_s": {"ωB97M-V": 10.2, "PBE0-D3(BJ)": 8.7, "r²SCAN-D4": 8.2, "ωB97M(2)": 7.7, "CCSD(T)": 8.4}, "spread_across_methods_in_powers_of_ten": 2.5, "in_ωB97M-V": {"set_by": "the products' parting", "ΔH_kJ_per_mol": 111, "log10_of_the_prefactor_of_exp(−ΔH/RT)_per_s": 18.9}}}, "species": [{"species": "WPhCl5", "name": "pentachloro(phenyl)tungsten", "formula": "C6H5Cl5W", "spin": "singlet", "starts_relaxed": {"by the learned potential": 24, "by DFT, until clearly higher": 1}, "in_PBE0-D3(BJ)": {"bonds_to_the_centre": [{"ligand": "Ph", "count": 1, "distances_Å": {"W–C": 2.135}, "bond_order": 0.81, "relaxed_force_constant_N_per_m": 194, "ligand's_intrinsic_charge_e": -0.16}, {"ligand": "Cl", "count": 2, "distances_Å": {"W–Cl": 2.292}, "bond_order": 0.92, "relaxed_force_constant_N_per_m": 143, "ligand's_intrinsic_charge_e": -0.24}, {"ligand": "Cl", "count": 2, "distances_Å": {"W–Cl": 2.274}, "bond_order": 0.95, "relaxed_force_constant_N_per_m": 227, "ligand's_intrinsic_charge_e": -0.23}, {"ligand": "Cl", "count": 1, "distances_Å": {"W–Cl": 2.318}, "bond_order": 0.87, "relaxed_force_constant_N_per_m": 188, "ligand's_intrinsic_charge_e": -0.29}], "angles_degrees": {"C–W–Cl": [84, 85, 92, 93, 168], "Cl–W–Cl": [87, 88, 89, 90, 94, 96, 175, 176]}, "centre's_charge_e": {"intrinsic": 1.4, "Bader": 2.54}, "dipole_moment_D": 3.22, "highest_filled_level_eV": -7.64, "orbital_gap_eV": 2.94, "zero_point_energy_kJ_per_mol": 254.7, "entropy_at_298_K_J_per_mol_K": 515, "strongest_harmonic_infrared_bands_[cm⁻¹,km/mol]": [[329, 110], [372, 296], [1046, 66], [1088, 86], [1631, 78]], "atoms_Å": "W 0.000 0.000 0.000; C 0.179 -2.673 -1.574; C 0.398 -3.475 -2.679; C 0.403 -2.922 -3.952; C 0.183 -1.561 -4.107; C -0.037 -0.761 -3.001; C -0.019 -1.290 -1.701; H 0.170 -3.131 -0.593; H 0.556 -4.538 -2.545; H 0.565 -3.551 -4.818; H 0.172 -1.119 -5.096; H -0.218 0.295 -3.152; Cl -1.722 1.071 -1.068; Cl -1.361 -1.592 0.937; Cl 1.462 1.450 -0.964; Cl 1.810 -1.052 0.887; Cl -0.463 1.311 1.855"}}, {"species": "WCl5", "name": "tungsten pentachloride", "formula": "Cl5W", "spin": "doublet", "⟨S²⟩_in_ωB97M-V": 0.755, "starts_relaxed": {"by the learned potential": 16, "by DFT, until clearly higher": 6}, "in_PBE0-D3(BJ)": {"bonds_to_the_centre": [{"ligand": "Cl", "count": 2, "distances_Å": {"W–Cl": 2.3}, "bond_order": 0.88, "relaxed_force_constant_N_per_m": 226, "ligand's_intrinsic_charge_e": -0.32}, {"ligand": "Cl", "count": 2, "distances_Å": {"W–Cl": 2.233}, "bond_order": 1.04, "relaxed_force_constant_N_per_m": 250, "ligand's_intrinsic_charge_e": -0.21}, {"ligand": "Cl", "count": 1, "distances_Å": {"W–Cl": 2.219}, "bond_order": 1.07, "relaxed_force_constant_N_per_m": 264, "ligand's_intrinsic_charge_e": -0.18}], "angles_degrees": {"Cl–W–Cl": [89, 91, 116, 122, 177]}, "centre's_charge_e": {"intrinsic": 1.24, "Bader": 2.3}, "centre's_intrinsic_spin_population": 0.86, "dipole_moment_D": 0.67, "highest_filled_level_eV": -6.97, "orbital_gap_eV": 2.32, "zero_point_energy_kJ_per_mol": 17.0, "entropy_at_298_K_J_per_mol_K": 407, "strongest_harmonic_infrared_bands_[cm⁻¹,km/mol]": [[120, 22], [369, 156], [397, 149], [417, 9], [426, 81]], "atoms_Å": "W 0.000 0.000 0.000; Cl 0.737 0.326 -2.154; Cl -2.106 0.159 -0.725; Cl -0.787 -0.233 2.148; Cl 1.057 -1.947 0.122; Cl 0.979 1.917 0.596"}}, {"species": "Ph", "name": "phenyl radical", "formula": "C6H5", "smiles": "[c]1ccccc1", "spin": "doublet", "⟨S²⟩_in_ωB97M-V": 0.759}], "run_times": ["search over shapes, conformers and spins, with the learned potential OrbMol-v2, 3 runs (6 to 17 atoms): 15 to 74 s each on 4 vCPUs (AMD EPYC).", "PBE0-D3(BJ) relaxations and vibrations, in the DFT code (17 atoms): 393 s on 16 vCPUs (AMD EPYC).", "single points in four functionals, with PBE0's charges and bond orders, in the DFT code (17 atoms): 361 s on 16 vCPUs (Intel Xeon).", "PBE0-D3(BJ) relaxations and vibrations, in the DFT code, 2 runs (6 to 11 atoms): 28 to 1,772 s each on 4 vCPUs (AMD EPYC).", "single points in four functionals, with PBE0's charges and bond orders, in the DFT code, 2 runs (6 to 11 atoms): 41 to 186 s each on 4 vCPUs (AMD EPYC).", "PBE0 single points without and with spin–orbit coupling, in the DFT code (17 atoms): 50 s on 8 vCPUs (AMD EPYC).", "CCSD(T) in a triple-zeta basis, and MP2 in a quadruple-zeta one, in the DFT code (17 atoms): 44 s on one H200.", "PBE0 single points without and with spin–orbit coupling, in the DFT code, 2 runs (6 to 11 atoms): 17 to 89 s each on 4 vCPUs (AMD EPYC).", "CCSD(T) in a triple-zeta basis, and MP2 in a quadruple-zeta one, in the DFT code, 2 runs (6 to 11 atoms): 76 to 639 s each on 16 vCPUs (AMD EPYC).", "PBE0-D3(BJ) single points of the two unrelaxed fragments, in the DFT code (6 atoms): 35 s on 8 vCPUs (AMD EPYC)."]}